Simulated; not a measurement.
{"material": "amorphous SiO₂/largely crystalline HfO₂ with an oxide layer of 75% Na and 25% Ti", "family": "dipole layers between amorphous silica and largely crystalline hafnia", "design": {"dopant": "Ti", "codopant": "Na", "share": 75}, "added_cations_1e14_per_cm2": {"Na": 5.44, "Ti": 1.81}, "method": "Learned potentials made this structure. NEP89 quenched the two films, and PET-MAD relaxed them, and then, with every mass set to 25 u, melted the middle of the stack at 5000 K, held it at 3200 K for 4.5 ps, cooled it to 1400 K in 9 ps and then to 100 K, and relaxed it. r²SCAN at 500 eV (PAW, Γ point, dipole correction) then relaxed it for up to 12 steps, towards 0.12 eV/Å. Atoms tagged 0 stayed where the potentials put them, and those tagged 2 moved as one body. The undoped stacks' and crystalline oxides' values were calculated beforehand in the DFT code, with the same PAW files. A threshold shift is the vacuum step of a blank, which is the same stack with a layer of HfO₂, less this stack's.", "check_against_measurements": "This method missed its check: for six elements, differences between mean shifts were 0.32 V off, where 0.25 was allowed and predicting no change gives 0.44. That supports a large change's direction, and not its size. The other quantities are unchecked. No measured shift was compared for Na. Measured with Ti alone, in other stacks: about +0.25 V for 1 nm of its oxide (Maeng et al., Applied Physics Letters 96, 082905, 2010).", "limits": "There is no silicon channel, gate metal or fixed charge, and the layer was put at the interface by hand. The potentials have no explicit long-range electrostatics. PET-MAD's energies favour large dipoles more than r²SCAN's do, so it probably exaggerates differences between layers. The slab's free faces can set its gap. The melt's height is fixed by an assumed volume for each oxide, which the added thickness mostly repeats.", "note": "This is one small glass. Its step scatters from glass to glass by 0.6 to 1.2 V, depending on the layer, so only the mean of many is a prediction. A state's shares are as the DFT code divides it among the atoms, and another division would give other shares.", "zero_of_the_shifts": "The blank only adds HfO₂ to HfO₂, which should shift nothing, yet its vacuum step lies 0.26 ± 0.05 V from that of the stack with no layer, for an unknown cause. So the zero of these shifts is unsure by about that much, and those from the blank were mostly more negative than the measured ones.", "threshold_shift_of_all_cells_V": {"mean": -1.309, "standard_error": 0.075, "cells": 128, "mean_from_the_stack_with_no_layer": -1.045}, "r2SCAN": {"vacuum_step_hafnia_less_silica_eV": 0.216, "slab_gap_eV": 3.855, "highest_filled_state_shares": {"Si": 0.0, "O": 0.95, "Hf": 0.04, "Na": 0.0, "Ti": 0.0}, "lowest_empty_state_shares": {"Si": 0.17, "O": 0.39, "Hf": 0.02, "Na": 0.02, "Ti": 0.4}, "threshold_shift_V": -0.838, "largest_force_left_eV_per_angstrom": 0.119, "dopants": {"Na": {"effective_coordination_number": 4.63, "oxygen_bond_angstrom": 2.393, "share_of_its_oxygens_on_Si": 0.54, "share_of_its_oxygens_on_Hf": 0.54}, "Ti": {"effective_coordination_number": 4.19, "oxygen_bond_angstrom": 1.865, "share_of_its_oxygens_on_Si": 0.5, "share_of_its_oxygens_on_Hf": 0.6}}, "Si_O_Si_bridges": 44, "oxygens_on_one_Si": 9, "O_O_bonds": 0}, "structure_from_the_learned_potentials": {"cell_angstrom": [10.5, 10.5, 29.0], "elements": "Si O O Si Si O O O O Si O O O Si O Si O Si O O O O Si O Si Si Si Si O O Si O O O Si Si Si Si O O O O Si O O O Si O O O O O O O O Si O O O O O O O O O Si O Si O Si O Si O O O Hf O O Hf O Hf Hf Hf O O Hf Hf O Hf O O O Hf O Hf O O O O O Hf Hf O O Hf O Hf O O O O O O Hf Hf O O Hf O O O O O Hf O Hf O O O Hf O Hf O O O Hf Hf O O Hf O O O O Na O Na Na O Ti O O O Na Ti O Na O Na", "tags": "011110101110101011011100011100110011010010000101001111111101111000100001212211212121211222211211112122212211112111122122121122222212211212112121111111111111111", "positions_angstrom": [[6.169, 8.598, 8.844], [0.51, 0.76, 11.769], [9.998, 3.163, 10.219], [9.398, 0.467, 11.842], [9.389, 5.864, 13.618], [3.147, 6.063, 7.085], [3.72, 8.969, 12.416], [7.966, 6.501, 6.342], [5.227, 8.224, 10.13], [6.99, 6.514, 12.216], [6.421, 3.257, 13.843], [3.481, 0.656, 8.505], [7.798, 6.355, 13.603], [1.668, 5.991, 7.775], [9.32, 9.507, 12.54], [1.436, 3.488, 6.476], [1.561, 7.836, 11.571], [2.683, 8.869, 13.738], [7.749, 8.847, 9.035], [8.914, 3.046, 15.468], [4.945, 1.156, 10.547], [3.633, 6.501, 11.196], [9.06, 3.06, 6.822], [9.16, 4.525, 7.466], [2.323, 1.757, 8.692], [0.098, 4.028, 11.493], [5.442, 4.137, 12.962], [2.003, 6.522, 10.842], [2.502, 4.258, 5.463], [5.231, 5.897, 5.685], [8.737, 7.773, 9.833], [9.455, 4.686, 12.447], [0.892, 1.212, 9.214], [1.892, 6.64, 9.255], [4.526, 7.859, 11.567], [1.346, 1.622, 12.835], [6.396, 6.218, 6.829], [0.13, 8.446, 12.223], [6.425, 4.864, 7.766], [9.197, 1.808, 7.855], [9.838, 5.566, 15.093], [5.918, 7.503, 7.684], [6.14, 3.351, 7.189], [2.119, 2.193, 7.14], [5.834, 2.175, 8.259], [2.928, 2.701, 9.918], [3.899, 4.96, 6.112], [4.82, 6.474, 16.156], [10.445, 3.09, 5.881], [4.702, 3.563, 6.44], [10.183, 7.129, 13.057], [2.932, 1.396, 12.401], [1.149, 5.195, 11.102], [1.061, 3.183, 12.487], [6.257, 5.096, 11.903], [3.787, 2.106, 11.215], [4.531, 3.377, 11.839], [8.958, 0.734, 10.272], [7.493, 2.953, 6.306], [4.408, 4.939, 13.925], [7.794, 6.926, 10.884], [9.995, 8.36, 10.579], [3.338, 9.829, 14.907], [9.209, 6.753, 8.673], [0.376, 6.528, 6.854], [5.028, 0.92, 8.923], [8.698, 1.428, 12.901], [9.854, 1.72, 9.337], [5.696, 10.062, 8.423], [9.309, 6.097, 7.224], [1.32, 4.409, 7.836], [4.281, 5.058, 15.544], [7.433, 10.086, 21.72], [9.165, 8.651, 19.888], [2.18, 2.35, 23.485], [5.684, 3.722, 22.01], [5.474, 4.06, 16.161], [9.701, 10.452, 16.26], [3.935, 6.305, 23.113], [2.149, 8.607, 19.957], [2.183, 3.72, 22.012], [5.712, 9.997, 18.038], [9.182, 8.972, 22.012], [7.178, 1.214, 15.317], [5.686, 5.16, 23.536], [7.471, 1.942, 19.392], [9.233, 4.687, 18.18], [7.432, 7.56, 21.528], [0.435, 6.307, 23.113], [0.43, 7.559, 21.528], [9.183, 7.601, 23.486], [5.714, 9.142, 15.984], [0.49, 7.373, 19.334], [5.685, 10.41, 23.535], [2.065, 4.556, 18.047], [5.669, 8.752, 19.78], [5.7, 0.915, 19.72], [9.144, 3.451, 19.813], [2.18, 7.6, 23.488], [9.209, 6.14, 19.616], [2.182, 8.971, 22.014], [7.435, 6.306, 23.112], [3.928, 7.559, 21.529], [0.43, 3.264, 17.777], [0.433, 1.057, 23.11], [0.433, 10.084, 21.722], [0.529, 2.096, 19.465], [7.433, 3.224, 17.719], [0.286, 8.577, 17.816], [0.39, 5.817, 17.809], [0.429, 2.308, 21.526], [2.78, 4.735, 16.091], [7.53, 5.766, 17.789], [9.298, 1.209, 14.83], [7.459, 7.243, 19.384], [9.183, 10.41, 23.536], [3.927, 2.308, 21.526], [5.824, 4.574, 18.19], [0.435, 4.836, 21.723], [2.184, 10.409, 23.536], [2.008, 3.561, 19.898], [5.68, 2.351, 23.481], [5.506, 6.252, 19.283], [3.858, 7.598, 19.458], [2.186, 5.158, 23.537], [3.934, 1.057, 23.111], [9.18, 2.351, 23.482], [3.934, 4.835, 21.722], [5.681, 7.601, 23.484], [9.184, 3.722, 22.01], [0.836, 1.499, 14.36], [7.434, 1.058, 23.109], [3.932, 10.084, 21.722], [9.41, 0.888, 19.331], [7.41, 0.521, 17.921], [5.683, 8.972, 22.011], [3.96, 1.939, 19.293], [7.429, 2.311, 21.525], [5.931, 3.457, 19.849], [9.13, 9.784, 18.046], [9.184, 5.16, 23.536], [7.544, 8.478, 17.834], [7.434, 4.837, 21.72], [3.941, 3.692, 18.245], [4.937, 4.947, 10.004], [5.788, 7.544, 12.538], [7.188, 7.189, 15.87], [0.77, 3.836, 15.048], [2.891, 7.484, 14.585], [7.094, 2.917, 15.601], [3.826, 8.639, 17.697], [2.138, 1.043, 19.117], [4.362, 0.891, 17.603], [0.678, 7.259, 15.784], [4.169, 8.282, 15.924], [1.146, 9.243, 13.409], [2.215, 0.068, 16.952], [2.455, 6.222, 19.089], [5.368, 0.264, 14.333]]}, "structure_after_r2SCAN": {"cell_angstrom": [10.5, 10.5, 29.0], "elements": "Si O O Si Si O O O O Si O O O Si O Si O Si O O O O Si O Si Si Si Si O O Si O O O Si Si Si Si O O O O Si O O O Si O O O O O O O O Si O O O O O O O O O Si O Si O Si O Si O O O Hf O O Hf O Hf Hf Hf O O Hf Hf O Hf O O O Hf O Hf O O O O O Hf Hf O O Hf O Hf O O O O O O Hf Hf O O Hf O O O O O Hf O Hf O O O Hf O Hf O O O Hf Hf O O Hf O O O O Na O Na Na O Ti O O O Na Ti O Na O Na", "tags": "011110101110101011011100011100110011010010000101001111111101111000100001212211212121211222211211112122212211112111122122121122222212211212112121111111111111111", "positions_angstrom": [[6.169, 8.598, 8.844], [0.603, 0.603, 11.664], [9.962, 3.14, 10.183], [9.471, 0.423, 11.758], [9.324, 5.757, 13.582], [3.147, 6.063, 7.085], [3.63, 8.884, 12.278], [7.966, 6.501, 6.342], [5.232, 8.19, 10.106], [6.958, 6.461, 12.145], [6.723, 3.246, 13.625], [3.481, 0.656, 8.505], [7.722, 6.19, 13.536], [1.668, 5.991, 7.775], [9.348, 9.551, 12.644], [1.436, 3.488, 6.476], [1.421, 7.531, 11.678], [2.702, 8.693, 13.659], [7.749, 8.847, 9.035], [9.112, 2.666, 15.376], [4.956, 1.05, 10.538], [3.645, 6.42, 11.128], [9.06, 3.06, 6.822], [9.16, 4.525, 7.466], [2.323, 1.757, 8.692], [0.127, 3.94, 11.454], [5.623, 4.027, 12.802], [2.016, 6.371, 10.83], [2.502, 4.258, 5.463], [5.231, 5.897, 5.685], [8.74, 7.787, 9.836], [9.512, 4.743, 12.3], [0.892, 1.212, 9.214], [1.892, 6.64, 9.255], [4.51, 7.786, 11.51], [1.363, 1.485, 12.779], [6.396, 6.218, 6.829], [0.09, 8.365, 12.303], [6.425, 4.864, 7.766], [9.197, 1.808, 7.855], [9.728, 5.302, 15.029], [5.918, 7.503, 7.684], [6.14, 3.351, 7.189], [2.119, 2.193, 7.14], [5.834, 2.175, 8.259], [2.969, 2.676, 9.913], [3.899, 4.96, 6.112], [4.9, 6.156, 16.014], [10.445, 3.09, 5.881], [4.702, 3.563, 6.44], [10.031, 7.157, 13.242], [2.964, 1.368, 12.384], [1.299, 4.951, 10.976], [0.977, 3.04, 12.488], [6.292, 5.051, 11.703], [3.83, 2.028, 11.195], [4.679, 3.256, 11.734], [8.99, 0.66, 10.208], [7.493, 2.953, 6.306], [4.544, 4.754, 13.76], [7.801, 6.955, 10.878], [9.956, 8.393, 10.652], [3.344, 9.565, 14.882], [9.209, 6.753, 8.673], [0.376, 6.528, 6.854], [5.028, 0.92, 8.923], [8.861, 1.488, 12.756], [9.854, 1.72, 9.337], [5.696, 10.062, 8.423], [9.309, 6.097, 7.224], [1.32, 4.409, 7.836], [4.39, 4.754, 15.37], [7.581, 9.621, 21.473], [9.304, 8.211, 19.627], [2.328, 1.886, 23.238], [5.832, 3.257, 21.763], [5.573, 3.724, 15.936], [9.713, 9.935, 15.962], [4.083, 5.84, 22.866], [2.295, 8.173, 19.709], [2.331, 3.256, 21.765], [5.861, 9.589, 17.865], [9.33, 8.507, 21.766], [7.23, 1.015, 15.058], [5.834, 4.695, 23.289], [7.617, 1.531, 19.142], [9.369, 4.292, 17.932], [7.58, 7.095, 21.281], [0.583, 5.842, 22.866], [0.578, 7.094, 21.281], [9.331, 7.137, 23.239], [5.81, 8.843, 15.764], [0.64, 6.962, 19.086], [5.833, 9.945, 23.288], [2.202, 4.147, 17.816], [5.821, 8.307, 19.565], [5.836, 0.473, 19.491], [9.28, 3.016, 19.558], [2.328, 7.135, 23.241], [9.352, 5.711, 19.372], [2.33, 8.506, 21.767], [7.583, 5.842, 22.865], [4.076, 7.094, 21.282], [0.575, 2.872, 17.541], [0.581, 0.593, 22.863], [0.581, 9.62, 21.475], [0.673, 1.687, 19.219], [7.54, 2.841, 17.489], [0.455, 8.215, 17.589], [0.535, 5.426, 17.57], [0.577, 1.844, 21.279], [2.89, 4.378, 15.862], [7.649, 5.364, 17.565], [9.346, 0.814, 14.639], [7.596, 6.812, 19.152], [9.331, 9.945, 23.289], [4.075, 1.844, 21.28], [5.943, 4.161, 17.979], [0.583, 4.371, 21.476], [2.332, 9.944, 23.29], [2.165, 3.132, 19.654], [5.828, 1.887, 23.234], [5.641, 5.816, 19.077], [4.008, 7.163, 19.226], [2.334, 4.694, 23.29], [4.082, 0.593, 22.864], [9.328, 1.887, 23.235], [4.082, 4.37, 21.476], [5.829, 7.136, 23.237], [9.332, 3.258, 21.763], [0.882, 1.262, 14.287], [7.582, 0.593, 22.862], [4.08, 9.62, 21.476], [9.572, 0.469, 19.045], [7.544, 0.13, 17.676], [5.831, 8.508, 21.765], [4.103, 1.538, 19.056], [7.577, 1.846, 21.278], [6.043, 3.0, 19.608], [9.238, 9.365, 17.802], [9.332, 4.695, 23.289], [7.636, 8.085, 17.619], [7.582, 4.372, 21.473], [4.074, 3.28, 17.995], [4.864, 4.83, 9.937], [5.742, 7.455, 12.508], [7.265, 6.87, 15.724], [0.734, 3.56, 14.956], [2.962, 7.244, 14.366], [7.296, 2.713, 15.37], [3.986, 8.277, 17.51], [2.287, 0.627, 18.91], [4.537, 0.522, 17.347], [0.709, 7.006, 15.562], [4.284, 7.975, 15.718], [1.172, 9.125, 13.384], [2.228, -0.618, 17.016], [2.61, 5.804, 18.845], [5.026, 0.476, 15.015]]}, "run_times": ["melt and quench of 2 cells with the learned potential PET-MAD, 64 runs (159 atoms): 2,550 to 6,234 s each on 4 vCPUs (AMD EPYC, Intel Xeon).", "r²SCAN relaxation, 128 runs (159 atoms): 99 to 938 s each on 16 vCPUs (AMD EPYC, Intel Xeon).", "HSE06 single point, 4 runs (159 atoms): 542 to 815 s each on 16 vCPUs (AMD EPYC, Intel Xeon)."]}